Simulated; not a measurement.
{"series": "surface segregation, as the face changes (dopant: P; its sublattice: anion sites; crystal: AlN; cover: none)", "what_changes": "the face", "about": "These values are gathered from the members' own records, and the series may have further members that aren't given here. A pair of members is compared in the methods that have both. The methods disagree on it if two put it in opposite orders, each by more than any stated margin, and it's otherwise too close to tell if one is within that margin. Signs are counted likewise. A percentage is null where the mean size is within the margin. Agreement between methods doesn't show that they're right.", "quantities": [{"quantity": "the segregation energy from a deep layer to the lowest site in the outermost layer of the atoms that it replaces, with any cover left in place, in eV", "methods_and_checks": ["Plane-wave PAW DFT on slabs in the DFT code, with no zero-point terms. The structures were relaxed with r²SCAN+rVV10, and any other method is a single point on those. This sort of step missed our check against measurements. Against 6 measured segregation enthalpies on Si(001) and Ge(001), r²SCAN+rVV10 was off by 0.29 eV on average (53% of their mean size), and too low in 4. On the same structures the error was 0.30 eV (53%) in HSE06-D3(BJ), 0.26 eV (47%) in rev-vdW-DF2, 0.28 eV (51%) in RPBE. Of 9 differences over 0.3 eV between those cases, r²SCAN+rVV10 had the right sign in 8, and was off by 0.39 eV (72%) on average. The references are all one laboratory's, from growth that may not have reached equilibrium, and no compound was checked. RPBE has no dispersion term, so can put a state that dispersion binds, as it does a large adsorbed molecule, far too high. The methods' agreement is therefore also counted without it. "], "members": [{"member": "(000-1)-2×2 with metal adatoms", "r²SCAN+rVV10": -2.66, "HSE06-D3(BJ)": -2.55, "rev-vdW-DF2": -2.43, "RPBE": -2.46, "ωB97M-V": -2.67}, {"member": "(10-10)", "r²SCAN+rVV10": -3.1, "HSE06-D3(BJ)": -2.92, "rev-vdW-DF2": -2.95, "RPBE": -3.03, "ωB97M-V": -3.13}], "agreement": {"margin": 0.03, "all methods but RPBE": {"on_each_member's_sign": {"agree": 2, "disagree": 0}, "on_each_pair's_order": {"agree": 1, "disagree": 0}}, "all methods": {"on_each_member's_sign": {"agree": 2, "disagree": 0}, "on_each_pair's_order": {"agree": 1, "disagree": 0}}, "HSE06-D3(BJ) against r²SCAN+rVV10": {"on_each_member's_sign": {"agree": 2, "disagree": 0}, "on_each_pair's_order": {"agree": 1, "disagree": 0}, "mean_difference": 0.145, "mean_absolute_difference_as_percent_of_the_mean_size": 5.0, "mean_absolute_difference_in_changes_between_members_as_percent_of_their_mean_size": 15.9}, "rev-vdW-DF2 against r²SCAN+rVV10": {"on_each_member's_sign": {"agree": 2, "disagree": 0}, "on_each_pair's_order": {"agree": 1, "disagree": 0}, "mean_difference": 0.19, "mean_absolute_difference_as_percent_of_the_mean_size": 6.6, "mean_absolute_difference_in_changes_between_members_as_percent_of_their_mean_size": 18.2}, "ωB97M-V against r²SCAN+rVV10": {"on_each_member's_sign": {"agree": 2, "disagree": 0}, "on_each_pair's_order": {"agree": 1, "disagree": 0}, "mean_difference": -0.02, "mean_absolute_difference_as_percent_of_the_mean_size": 0.7, "mean_absolute_difference_in_changes_between_members_as_percent_of_their_mean_size": 4.5}, "RPBE against r²SCAN+rVV10": {"on_each_member's_sign": {"agree": 2, "disagree": 0}, "on_each_pair's_order": {"agree": 1, "disagree": 0}, "mean_difference": 0.135, "mean_absolute_difference_as_percent_of_the_mean_size": 4.7, "mean_absolute_difference_in_changes_between_members_as_percent_of_their_mean_size": 29.5}}}, {"quantity": "the segregation energy from a deep layer to the lowest site in the second outermost layer of the atoms that it replaces, with any cover left in place, in eV", "methods_and_checks": ["Plane-wave PAW DFT on slabs in the DFT code, with no zero-point terms. The structures were relaxed with r²SCAN+rVV10, and any other method is a single point on those. This sort of step missed our check against measurements. Against 6 measured segregation enthalpies on Si(001) and Ge(001), r²SCAN+rVV10 was off by 0.29 eV on average (53% of their mean size), and too low in 4. On the same structures the error was 0.30 eV (53%) in HSE06-D3(BJ), 0.26 eV (47%) in rev-vdW-DF2, 0.28 eV (51%) in RPBE. Of 9 differences over 0.3 eV between those cases, r²SCAN+rVV10 had the right sign in 8, and was off by 0.39 eV (72%) on average. The references are all one laboratory's, from growth that may not have reached equilibrium, and no compound was checked. RPBE has no dispersion term, so can put a state that dispersion binds, as it does a large adsorbed molecule, far too high. The methods' agreement is therefore also counted without it. "], "members": [{"member": "(000-1)-2×2 with metal adatoms", "r²SCAN+rVV10": -1.57, "HSE06-D3(BJ)": -1.56, "rev-vdW-DF2": -1.52, "RPBE": -1.53, "ωB97M-V": -1.58}, {"member": "(10-10)", "r²SCAN+rVV10": -0.94, "HSE06-D3(BJ)": -0.84, "rev-vdW-DF2": -0.85, "RPBE": -0.86, "ωB97M-V": -0.87}], "agreement": {"margin": 0.03, "all methods but RPBE": {"on_each_member's_sign": {"agree": 2, "disagree": 0}, "on_each_pair's_order": {"agree": 1, "disagree": 0}}, "all methods": {"on_each_member's_sign": {"agree": 2, "disagree": 0}, "on_each_pair's_order": {"agree": 1, "disagree": 0}}, "HSE06-D3(BJ) against r²SCAN+rVV10": {"on_each_member's_sign": {"agree": 2, "disagree": 0}, "on_each_pair's_order": {"agree": 1, "disagree": 0}, "mean_difference": 0.055, "mean_absolute_difference_as_percent_of_the_mean_size": 4.4, "mean_absolute_difference_in_changes_between_members_as_percent_of_their_mean_size": 14.3}, "rev-vdW-DF2 against r²SCAN+rVV10": {"on_each_member's_sign": {"agree": 2, "disagree": 0}, "on_each_pair's_order": {"agree": 1, "disagree": 0}, "mean_difference": 0.07, "mean_absolute_difference_as_percent_of_the_mean_size": 5.6, "mean_absolute_difference_in_changes_between_members_as_percent_of_their_mean_size": 6.3}, "ωB97M-V against r²SCAN+rVV10": {"on_each_member's_sign": {"agree": 2, "disagree": 0}, "on_each_pair's_order": {"agree": 1, "disagree": 0}, "mean_difference": 0.03, "mean_absolute_difference_as_percent_of_the_mean_size": 3.2, "mean_absolute_difference_in_changes_between_members_as_percent_of_their_mean_size": 12.7}, "RPBE against r²SCAN+rVV10": {"on_each_member's_sign": {"agree": 2, "disagree": 0}, "on_each_pair's_order": {"agree": 1, "disagree": 0}, "mean_difference": 0.06, "mean_absolute_difference_as_percent_of_the_mean_size": 4.8, "mean_absolute_difference_in_changes_between_members_as_percent_of_their_mean_size": 6.3}}}]}